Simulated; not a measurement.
{"formula": "C28H16Cu2FeN12", "space_group": "P-1", "property": "point defect", "of": {"defect": "Si on N's site", "site": ["N", "2i", 0.1166, 0.0879, 0.8591]}, "method": {"name": "DD-RSH-CAM supercell at one k-point, with the atoms held where r²SCAN+rVV10 left them after a search in PBEsol, and corrected for its size", "program": "VASP 6.6.1, with our DFT code for the band gap and the permittivities, and pydefect 0.10.1 for the correction", "known_error": "Four deep acceptors' levels were 0.4 to 1.2 eV deeper than measured."}, "notes": ["Charges from +1 to −1 were calculated, in a supercell of 118 atoms whose images lie 9.3 Å apart. There, at one mean-value k-point, away from Γ, VASP relaxed twelve defect structures with PBEsol, and then, with r²SCAN+rVV10, the best at each charge that the defect held. A relaxation stops, often at its first step in the second functional, once it is predicted to gain under 4 meV more in the first or 8 meV in the second, and that gain is counted. One that runs out of steps may have up to 50 meV left. The size correction (after Kumagai and Oba) uses a static permittivity of 3.6 to 4.7 by axis. Of three sites it is on the one that is lowest at a charge of −1, by 1.17 and 2.70 eV in PBEsol. Its other charges were started only there, and on another site its levels may differ. Of the six sites that N has, only three were calculated.", "Only the nearest neighbours are listed, so longer bonds may be left out.", "The remaining notes are on the crystal's structure and ground state.", "The gap in r²SCAN+rVV10 is typically 20 to 30% too narrow, by our tests."], "caution": "Some of these results are doubtful; see the notes after them.", "structure": {"cell": {"a": 6.69, "b": 7.605, "c": 13.37, "alpha": 75.41, "beta": 84.65, "gamma": 80.38}, "sites": [["Fe", "1a", 0, 0, 0], ["Cu", "2i", 0.4348, 0.398, 0.082], ["C", "2i", 0.0087, 0.8386, 0.2177], ["C", "2i", 0.0361, 0.6034, 0.7638], ["C", "2i", 0.0604, 0.2433, 0.6825], ["C", "2i", 0.0617, 0.7098, 0.6646], ["C", "2i", 0.0892, 0.6588, 0.3881], ["C", "2i", 0.1902, 0.5702, 0.8314], ["C", "2i", 0.2449, 0.7796, 0.6368], ["C", "2i", 0.2688, 0.242, 0.6592], ["C", "2i", 0.2742, 0.8943, 0.5364], ["C", "2i", 0.275, 0.2205, 0.0748], ["C", "2i", 0.3149, 0.651, 0.0364], ["C", "2i", 0.3172, 0.0879, 0.8375], ["C", "2i", 0.3939, 0.7401, 0.7091], ["C", "2i", 0.3969, 0.1599, 0.7389], ["N", "2i", 0.1166, 0.0879, 0.8591], ["N", "2i", 0.1721, 0.1294, 0.0511], ["N", "2i", 0.1988, 0.7872, 0.0223], ["N", "2i", 0.2175, 0.5731, 0.4399], ["N", "2i", 0.2918, 0.9892, 0.4547], ["N", "2i", 0.3662, 0.6381, 0.8052], ["H", "2i", 0.0557, 0.259, 0.3902], ["H", "2i", 0.1034, 0.4526, 0.2094], ["H", "2i", 0.1686, 0.8395, 0.1974], ["H", "2i", 0.1736, 0.4882, 0.9099], ["H", "2i", 0.3256, 0.3065, 0.5825], ["H", "2i", 0.4137, 0.0283, 0.9017], ["H", "2i", 0.4405, 0.8478, 0.2754], ["H", "2i", 0.4641, 0.2055, 0.3108]], "relaxed_in": "r²SCAN+rVV10", "starting_structure": "a measured one from the Crystallography Open Database"}, "values": {"host_band_gap_eV": 5.14, "stable_charges": [0, -1], "transition_levels": [{"charges": "0/-1", "above_valence_band_eV": 3.74, "below_conduction_band_eV": 1.4}]}, "ground_state": {"method": "r²SCAN+rVV10", "program": "our DFT code", "energy_above_hull_meV_per_atom": 283, "magnetic_order": "none"}, "notes_on_the_results": {"notes": ["VASP then ran DD-RSH-CAM on three of the defect's structures and on the perfect cell, with the atoms held. Those are the states that were stable in r²SCAN or might become so, and the hybrid hasn't tested any other charge. The valence-band top is the perfect cell's highest level, moved by r²SCAN's step from its k-point to the true top, and the gap of 5.1 eV is DD-RSH-CAM's by our DFT code. DD-RSH-CAM's share of exact exchange falls from 100% at short range to 28% at long range, which is the inverse of the crystal's electronic permittivity, and is half way between at 0.4 Å. Where a band edge is made of d levels whose shell isn't full, DD-RSH-CAM's gap can be far too wide: by 1 to 3 eV in the monoxides from MnO to NiO (Liu et al., 2020, J. Phys.: Condens. Matter 32, 015502). In our tests it is 0.7 eV too wide in TiO₂, whose shell is empty, and in LiCoO₂, whose cobalt has no moment, it is 6.5 eV where HSE06 gives 4.2. In our tests DD-RSH-CAM gives Cu₂O its measured gap, but makes those of CuCl, CuBr and CuI 0.5 to 0.8 eV too wide.", "As the Fermi level rises through the gap, the defect's charge goes from 0 to −1. (0/−1) lies 3.74 eV above the valence-band top and 1.40 eV below the conduction-band bottom. No positive state was found to be stable in the gap.", "Counting from the valence-band top, the study from r²SCAN+rVV10's energies, in HSE06's gap of 2.7 eV, has (0/−1) at 1.43 eV. That puts (0/−1) 1.29 eV below HSE06's conduction-band bottom.", "At a charge of −1, it has 2 C at 1.78 Å, where N had 2 C at 1.34 Å, and 2 H atoms have moved 0.8 to 0.9 Å off their sites. At a charge of 0, with one unpaired electron and 79% of the atoms' spin on one Fe, it has 2 C at 1.77 Å, where N had 2 C at 1.34 Å, and 2 H atoms have moved 0.8 to 0.9 Å off their sites.", "At a charge of 0, DD-RSH-CAM leaves a force of 1.2 eV/Å, net of any in the perfect cell, on an atom, so that state might gain up to some tenths of an eV by relaxing.", "The remaining notes are on the crystal's structure and ground state.", "Its volume ends 6% smaller than in the measured structure from which it began. The calculation leaves out thermal and zero-point expansion."]}, "run_times": {"this_property": ["Our DFT code, r²SCAN DFPT permittivity and Born charges with their ground state (59 atoms, 30 k-points, further k-points of its own for the field's response): 91 s on 16 vCPUs (Intel Xeon).", "Our DFT code, RPA@r²SCAN dielectric matrix at one q-point with its ground state (59 atoms, 2 k-points, 2,704 empty bands, 100 eV screening cutoff): 5.0 min on 16 vCPUs (Intel Xeon).", "Our DFT code, DD-RSH-CAM single point (59 atoms, 18 k-points): 5.3 min on 32 vCPUs (Intel Xeon).", "Our DFT code, DD-RSH-CAM's screened stand-in single point with band energies (59 atoms, 18 k-points, bands at 6 k-points): 7.8 min on 32 vCPUs (Intel Xeon).", "Our DFT code, r²SCAN single point, 2 runs (59 atoms): 10 s (18 k-points) and 24 s (80 k-points) on 16 vCPUs (AMD EPYC).", "Our DFT code, r²SCAN single point with band energies, 4 runs (59 atoms): from 16 s (18 k-points, bands at 15 k-points) to 33 s (18 k-points, bands at 88 k-points) on 16 vCPUs (AMD EPYC), summing to 95 s.", "Our DFT code, HSE06 single point with band energies (59 atoms, 18 k-points, bands at 6 k-points): 7.2 min on 32 vCPUs (AMD EPYC).", "Our DFT code, r²SCAN DFPT Γ-point phonons, permittivity and Born charges with their ground state (59 atoms, 40 k-points, further k-points of its own for the field's response): 7.5 min on 16 vCPUs (Intel Xeon).", "pydefect, finite-size charge corrections, 13 runs: 2 to 4 s each on 4 vCPUs, summing to 38 s.", "Its runs, timed or not, include those on the perfect crystal, and the semilocal search for the defect's structures."]}}